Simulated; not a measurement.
{"formula": "Sr4AlRuO8", "space_group": "Cmmm", "property": "infrared spectrum", "method": {"name": "r²SCAN, from the harmonic vibrations at Γ and the Born charges, with those charges from Berry phases, and with the electronic permittivity in HSE06", "program": "dft", "known_error": "In our tests of r²SCAN on 200 measured infrared and Raman lines of 41 crystals, half of the frequencies were within 1.6% and nine in ten within 7%, soft ones worst, but no intensity was compared with a measurement; none of those tests was on a magnet."}, "notes": ["In our tests HSE06's electronic permittivity was 5% below the measured one in MnO, and 7 to 25% below PBEsol+U's in four oxides.", "By symmetry, the optical modes are 6Ag + 5B1g + 2B2g + 5B3g, seen in Raman spectra alone; 7B1u + 6B2u + 7B3u, seen in infrared spectra alone; and Au, seen in neither.", "Only a few kinds of bond are examined in naming a mode's motion, so it may also stretch others.", "The magnetic order has less symmetry than the atoms, and the modes are averaged over its domains, so any splitting that it causes is left out.", "The lines are at their harmonic, transverse frequencies. Stability away from Γ wasn't calculated. Intensities are areas, averaged over directions and for a mole of the formula as it's written. A relative one has the largest as 100, and is null where symmetry forbids the line. Brackets give the direction of the field that is absorbed. Only the main shares of the kinetic energy are given.", "The remaining notes are on the crystal's structure and ground state.", "r²SCAN can choose the wrong magnetic order, or give one to a crystal that really has none."], "caution": "Some of these results are doubtful; see the notes after them.", "structure": {"cell": {"a": 5.434, "b": 12.527, "c": 5.431}, "sites": [["Sr", "4i", 0, 0.3528, 0], ["Sr", "4j", 0, 0.1435, 0.5], ["Al", "2a", 0, 0, 0], ["Ru", "2c", 0.5, 0, 0.5], ["O", "4i", 0, 0.1541, 0], ["O", "4j", 0, 0.3408, 0.5], ["O", "8o", 0.2486, 0, 0.249]], "relaxed_in": "r²SCAN", "starting_structure": "a calculated one, made by putting other elements into a structure from the Materials Project or the Crystallography Open Database and relaxing it with the learned potential PET-OMat"}, "values": {"infrared_active_lines": 20, "strongest_line_cm-1": 353, "its_intensity_km_per_mol": 2191, "total_intensity_km_per_mol": 13740, "highest_polar_longitudinal_frequency_cm-1": 755, "lines": [{"frequency_cm-1": 114, "symmetry": "B3g", "relative_intensity": null, "raman_active": true, "kinetic_energy": "Sr 81%, O 19%"}, {"frequency_cm-1": 122, "symmetry": "B1g", "relative_intensity": null, "raman_active": true, "kinetic_energy": "Sr 95%"}, {"frequency_cm-1": 124, "symmetry": "B3u (∥ a)", "relative_intensity": 0, "raman_active": false, "kinetic_energy": "Sr 92%"}, {"frequency_cm-1": 134, "symmetry": "B3g", "relative_intensity": null, "raman_active": true, "kinetic_energy": "Sr 91%"}, {"frequency_cm-1": 136, "symmetry": "B1g", "relative_intensity": null, "raman_active": true, "kinetic_energy": "Sr 76%, O 24%"}, {"frequency_cm-1": 145, "symmetry": "B1u (∥ c)", "relative_intensity": 7, "raman_active": false, "kinetic_energy": "Sr 81%"}, {"frequency_cm-1": 146, "symmetry": "B2u (∥ b)", "relative_intensity": 0, "raman_active": false, "kinetic_energy": "Sr 96%"}, {"frequency_cm-1": 155, "symmetry": "B2g", "relative_intensity": null, "raman_active": true, "kinetic_energy": "O 100%"}, {"frequency_cm-1": 163, "symmetry": "B3g", "relative_intensity": null, "raman_active": true, "kinetic_energy": "O 72%, Sr 28%"}, {"frequency_cm-1": 169, "symmetry": "B3u (∥ a)", "relative_intensity": 32, "raman_active": false, "kinetic_energy": "Sr 47%, O 30%, Ru 18%"}, {"frequency_cm-1": 171, "symmetry": "Ag", "relative_intensity": null, "raman_active": true, "kinetic_energy": "Sr 100%"}, {"frequency_cm-1": 171, "symmetry": "B1u (∥ c)", "relative_intensity": 23, "raman_active": false, "kinetic_energy": "Sr 57%, O 23%, Ru 15%"}, {"frequency_cm-1": 208, "symmetry": "Ag", "relative_intensity": null, "raman_active": true, "kinetic_energy": "Sr 100%"}, {"frequency_cm-1": 209, "symmetry": "B2u (∥ b)", "relative_intensity": 23, "raman_active": false, "kinetic_energy": "Sr 43%, Ru 34%, O 21%"}, {"frequency_cm-1": 218, "symmetry": "B1g", "relative_intensity": null, "raman_active": true, "kinetic_energy": "O 71%, Sr 29%"}, {"frequency_cm-1": 252, "symmetry": "B3u (∥ a)", "relative_intensity": 22, "raman_active": false, "kinetic_energy": "O 83%"}, {"frequency_cm-1": 267, "symmetry": "B1u (∥ c)", "relative_intensity": 32, "raman_active": false, "kinetic_energy": "O 81%, Ru 19%"}, {"frequency_cm-1": 286, "symmetry": "B1g", "relative_intensity": null, "raman_active": true, "kinetic_energy": "O 100%"}, {"frequency_cm-1": 286, "symmetry": "B3g", "relative_intensity": null, "raman_active": true, "kinetic_energy": "O 100%"}, {"frequency_cm-1": 288, "symmetry": "B3u (∥ a)", "relative_intensity": 7, "raman_active": false, "kinetic_energy": "O 91%"}, {"frequency_cm-1": 305, "symmetry": "B1u (∥ c)", "relative_intensity": 0, "raman_active": false, "kinetic_energy": "O 91%"}, {"frequency_cm-1": 306, "symmetry": "B2u (∥ b)", "relative_intensity": 13, "raman_active": false, "kinetic_energy": "Al 35%, O 34%, Ru 28%"}, {"frequency_cm-1": 337, "symmetry": "Au", "relative_intensity": null, "raman_active": false, "kinetic_energy": "O 100%"}, {"frequency_cm-1": 353, "symmetry": "B3u (∥ a)", "relative_intensity": 100, "raman_active": false, "kinetic_energy": "O 62%, Al 24%"}, {"frequency_cm-1": 358, "symmetry": "B1u (∥ c)", "relative_intensity": 95, "raman_active": false, "kinetic_energy": "O 61%, Al 26%"}, {"frequency_cm-1": 404, "symmetry": "B3g", "relative_intensity": null, "raman_active": true, "kinetic_energy": "O 100%"}, {"frequency_cm-1": 411, "symmetry": "B1g", "relative_intensity": null, "raman_active": true, "kinetic_energy": "O 100%"}, {"frequency_cm-1": 430, "symmetry": "Ag", "relative_intensity": null, "raman_active": true, "kinetic_energy": "O 100%"}, {"frequency_cm-1": 431, "symmetry": "B2u (∥ b)", "relative_intensity": 89, "raman_active": false, "kinetic_energy": "Al 55%, O 36%", "motion": "stretches Al–O"}, {"frequency_cm-1": 436, "symmetry": "B3u (∥ a)", "relative_intensity": 15, "raman_active": false, "kinetic_energy": "Al 58%, O 22%, Ru 18%", "motion": "stretches Al–O"}, {"frequency_cm-1": 442, "symmetry": "B1u (∥ c)", "relative_intensity": 16, "raman_active": false, "kinetic_energy": "Al 56%, O 25%, Ru 16%", "motion": "stretches Al–O"}, {"frequency_cm-1": 472, "symmetry": "Ag", "relative_intensity": null, "raman_active": true, "kinetic_energy": "O 100%"}, {"frequency_cm-1": 493, "symmetry": "B2u (∥ b)", "relative_intensity": 27, "raman_active": false, "kinetic_energy": "O 86%", "motion": "stretches Ru–O"}, {"frequency_cm-1": 498, "symmetry": "B2u (∥ b)", "relative_intensity": 24, "raman_active": false, "kinetic_energy": "O 99%"}, {"frequency_cm-1": 569, "symmetry": "Ag", "relative_intensity": null, "raman_active": true, "kinetic_energy": "O 100%", "motion": "stretches Ru–O"}, {"frequency_cm-1": 606, "symmetry": "B2g", "relative_intensity": null, "raman_active": true, "kinetic_energy": "O 100%", "motion": "stretches Ru–O and Al–O"}, {"frequency_cm-1": 660, "symmetry": "B3u (∥ a)", "relative_intensity": 50, "raman_active": false, "kinetic_energy": "O 89%", "motion": "stretches Ru–O"}, {"frequency_cm-1": 661, "symmetry": "B1u (∥ c)", "relative_intensity": 50, "raman_active": false, "kinetic_energy": "O 89%", "motion": "stretches Ru–O"}, {"frequency_cm-1": 795, "symmetry": "Ag", "relative_intensity": null, "raman_active": true, "kinetic_energy": "O 100%", "motion": "stretches Ru–O and Al–O"}]}, "ground_state": {"method": "r²SCAN", "program": "dft", "energy_above_hull_meV_per_atom": 0, "magnetic_order": "antiferromagnetic"}, "notes_on_the_results": {"notes": ["The second strongest line, at 358 cm⁻¹, is 95% as strong as the strongest, so a small error could make them change places.", "The Born charges, as means over directions and each element's atoms, are 2.48 for Sr, 4.14 for Al, 5.49 for Ru and −2.44 for O. A line's dipole needn't follow from the mean Born charges, since their principal values run from 2.67 to 4.89 for Al and from −4.01 to −1.40 for O.", "The remaining notes are on the crystal's structure and ground state.", "Without a U, the gap in r²SCAN of a compound with moments on an open d shell can be several times too narrow.", "The ground state leaves out spin–orbit coupling, which is strong on Ru, and can change or remove the moments, and with them the order and any gap."]}, "run_times": {"this_property": ["r²SCAN finite-difference Γ-point phonons with their ground state (28 atoms, 60 k-points, spin-polarised): 6.7 min on 16 vCPUs (AMD EPYC).", "r²SCAN single point with Berry-phase polarisation, 27 runs (28 atoms, 150 k-points, spin-polarised): 18 to 76 s each on 16 vCPUs (AMD EPYC), summing to 27 min.", "HSE06 single point (28 atoms, 24 k-points, spin-polarised): 43 s on 16 vCPUs (AMD EPYC).", "HSE06 DFPT permittivity and Born charges with their ground state (28 atoms, 24 k-points, further k-points of its own for the field's response, spin-polarised): 6.7 min on 32 vCPUs (AMD EPYC).", "Together these used 13 vCPU-hours."]}}